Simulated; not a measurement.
{"formula": "K4Ti3S14", "space_group": "C2/c", "property": "effective masses", "method": {"name": "r²SCAN without spin–orbit coupling or phonons, as the bare bands' conductivity masses, averaged over each edge's carriers at 300 K", "program": "The DFT code and BoltzTraP2 26.3.1", "known_error": "In our tests against HSE06 with spin–orbit coupling, r²SCAN's mean masses were 8% off for the electrons of 12 semiconductors and 13% off for the holes of nine, which were mostly too light."}, "notes": ["A carrier's mass is the harmonic mean over directions.", "The distance to the next band is the least at one k-point, among the states within 0.1 eV of the edge.", "Values are capped at 50 mₑ. A heavier mass is only rough, and the interpolation's noise can make it far too light.", "The remaining notes are on the crystal's structure and ground state.", "The gap in r²SCAN is typically 20 to 30% too narrow, by our tests."], "structure": {"cell": {"a": 21.122, "b": 8, "c": 13.053, "beta": 112.45}, "sites": [["K", "8f", 0.0718, 0.2404, 0.1476], ["K", "8f", 0.2007, 0.3212, 0.6103], ["Ti", "4e", 0, 0.7363, 0.25], ["Ti", "8f", 0.1676, 0.2539, 0.9153], ["S", "8f", 0.0385, 0.3479, 0.6016], ["S", "8f", 0.0696, 0.0852, 0.9196], ["S", "8f", 0.0863, 0.4883, 0.8689], ["S", "8f", 0.0954, 0.1616, 0.706], ["S", "8f", 0.1474, 0.0503, 0.399], ["S", "8f", 0.1733, 0.481, 0.3343], ["S", "8f", 0.2208, 0.2903, 0.1031]], "relaxed_in": "r²SCAN", "starting_structure": "a calculated one from the Materials Project"}, "values": {"electron_mass_mₑ": 2.5, "electron_masses_by_direction_mₑ": {"at 15° from the normal to the bc plane": 0.86, "at 15° from c": 24, "along b": "over 50"}, "electron_density_of_states_mass_mₑ": 6.1, "effective_density_of_conduction_states_at_300_K_per_cm3": 3.8e+20, "conduction_bottom_at": "Γ", "distance_to_the_next_conduction_band_eV": 0.06, "hole_mass_mₑ": 1.2, "hole_masses_by_direction_mₑ": {"at 16° from the normal to the bc plane": 0.48, "at 16° from c": 4.0, "along b": 9.3}, "hole_density_of_states_mass_mₑ": 2.1, "effective_density_of_valence_states_at_300_K_per_cm3": 7.7e+19, "valence_top_at": "Γ", "distance_to_the_next_valence_band_eV": 0.13}, "ground_state": {"method": "r²SCAN", "program": "dft", "energy_above_hull_meV_per_atom": 0, "magnetic_order": "none"}, "notes_on_the_results": {"notes": ["Electrons, whose edge lies at Γ: 0.86 mₑ at 15° from the normal to the bc plane, 24.3 at 15° from c and 60 along b, with a harmonic mean of 2.47. Their density-of-states mass, with all bands and valleys, is 6.09 mₑ. At the edge's own wavevector, the next band lies 0.37 eV higher. Among the states within 0.1 eV of the edge, that vertical distance falls to about 0.06 eV."]}, "run_times": {"this_property": ["r²SCAN single point with band energies, 6 runs (42 atoms, 12 k-points): from 29 s (bands at 23 k-points) to 2.4 min (bands at 320 k-points) on 16 vCPUs (AMD EPYC), summing to 8.7 min.", "BoltzTraP2, band interpolation and Boltzmann transport (42 atoms, 11 bands, 681 irreducible k-points): 11 s on 4 vCPUs (Intel Xeon).", "Together these used 2.3 vCPU-hours."]}}